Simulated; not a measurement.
{"formula": "CoFe3Cr2(PO4)6", "space_group": "R3", "property": "refractive index and optical absorption", "method": {"name": "r²SCAN+U by independent particles, moved to HSE06's gap, without excitons, local fields, phonons or spin–orbit coupling", "program": "dft", "known_error": "We have no test on magnets, and in our tests on 54 other crystals with direct gaps over 1.2 eV, it missed the refractive index measured below the gap by 3% on average."}, "notes": ["In a magnet one shift for all transitions is crude, and those within an ion's own shell, which colour many such crystals, are missing.", "The onsets share the error of HSE06's gap. In our tests on 44 magnetic insulators of 3d metals, HSE06 missed the measured gap, mostly an edge of absorption, by 0.7 eV on average, and was usually too wide.", "Coordinates of k are in the reciprocal axes of the conventional cell.", "The remaining notes are on the crystal's structure and ground state.", "In our tests on oxides, the gap in r²SCAN with a U missed measured ones by 0.5 eV on average, and was about as often too wide as too narrow.", "r²SCAN+U can choose the wrong magnetic order, or give one to a crystal that really has none."], "values": {"refractive_index_at_long_wavelengths": 1.86, "electronic_permittivity": 3.45, "refractive_index_at_589_nm": 1.93, "refractive_index_at_589_nm_by_polarisation": {"across c": 1.93, "along c": 1.92}, "birefringence_at_long_wavelengths": 0.008, "birefringence_at_589_nm": 0.008, "abbe_number": 12, "onset_of_direct_absorption_at_1_per_μm_eV": 3.0, "onset_above_band_gap_eV": 0.0, "onset_of_direct_absorption_at_10_per_μm_eV": 3.09, "direct_absorption_at_589_nm_per_μm": 0, "efficiency_of_an_ideal_solar_cell_0.5_μm_thick_by_direct_absorption_percent": 4.6}, "structure": {"cell": {"a": 8.548, "c": 19.955}, "sites": [["Co", "3a", 0, 0, 0.0069], ["Fe", "3a", 0, 0, 0.2133], ["Fe", "3a", 0, 0, 0.5068], ["Fe", "3a", 0, 0, 0.7141], ["Cr", "3a", 0, 0, 0.3598], ["Cr", "3a", 0, 0, 0.8615], ["P", "9b", 0.0001, 0.2992, 0.1096], ["P", "9b", 0.0001, 0.7, 0.6106], ["O", "9b", 0.0078, 0.8331, 0.2888], ["O", "9b", 0.0114, 0.8051, 0.673], ["O", "9b", 0.01, 0.1766, 0.7892], ["O", "9b", 0.0156, 0.2069, 0.1716], ["O", "9b", 0.1388, 0.6781, 0.2149], ["O", "9b", 0.1389, 0.4598, 0.7133], ["O", "9b", 0.1659, 0.4913, 0.0975], ["O", "9b", 0.1663, 0.6745, 0.599]], "relaxed_in": "r²SCAN+U (U = 2.3 eV on Co, 2.5 eV on Fe and 1 eV on Cr)", "starting_structure": "a calculated one from the Materials Project"}, "ground_state": {"method": "r²SCAN+U", "program": "dft", "energy_above_hull_meV_per_atom": 53, "magnetic_order": "ferrimagnetic", "kind_of_order_is_decided_in_this_method": false}, "notes_on_the_results": {"notes": ["Every transition is moved up by 1.31 eV, which makes the least direct gap 3.00 eV, as in HSE06. That is also its band gap.", "The transition across r²SCAN+U's least direct gap, at the zone-boundary point k = (0, 0, 1.5), is weak: its Kane energy 2|p|²/m is 0.19 eV, as a mean over polarisations (0.29 across c and 0.00 along c). That is summed over the 2 transitions within about 0.03 eV of the lowest. The first transition at that point whose mean Kane energy is 1 eV or more lies 2.29 eV higher. But absorption is strong just above that gap, so the transition across the least direct gap doesn't describe the edge.", "The polarisations' onsets lie close together: their spread, from where one reaches 1 per μm to where all do, is 0.04 eV.", "Up to 10 eV, the mean ε₂, smoothed by 0.1 eV, has peaks of 1.1 at 3.2 eV, 2.7 at 4.8 eV and 2.8 at 6.0 eV.", "Sunlight (AM1.5G) offers 1.9 mA/cm² above the band gap of 3.00 eV, of which a film 500 nm thick on a mirror, with no reflection at its front, absorbs 1.9. With only the radiative loss of a perfect absorber with that gap, a film's efficiency would be 4.6%."]}, "run_times": {"this_property": ["HSE06 single point with band energies (36 atoms, 3×3×3 k-mesh, bands at 4 k-points, spin-polarised): 7.0 min on 16 vCPUs (Intel Xeon).", "r²SCAN+U single point with independent-particle optics (36 atoms, 128 k-points, 260 bands, k·p interpolation between the k-points, spin-polarised): 1.9 min on 16 vCPUs (AMD EPYC).", "r²SCAN+U single point with independent-particle optics (36 atoms, 128 k-points, 1 k-point for the optics, 79 empty bands, spin-polarised): 3.2 min on 16 vCPUs (Intel Xeon).", "Together these used 3.2 vCPU-hours."]}}